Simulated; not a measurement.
{"material": "amorphous Hf₀.₇Si₀.₃O₂ on monolayer MoSe₂", "family": "amorphous insulators on monolayer channels", "design": {"channel": "MoSe2", "host": "Hf", "guest": "Si", "share": 0.3, "nitrogen": 0}, "what": "one periodic stack of amorphous Hf₀.₇Si₀.₃O₂ and monolayer MoSe₂, with two interfaces", "formula": "Hf28Mo12H8O84Se24Si12", "method": "A stack is periodic, with one perfect trigonal prismatic sheet of 12 formula units between the two faces of a film of the insulator. The film was melted and quenched alone by the learned potential PET-MAD, with every mass set to 25 u, and four hydrogens on each face, which extra anions balance (two H₂O in an oxide). Restraints kept it within 21 Å, the anions apart, and each hydrogen on an anion near its face. That potential, with D3's dispersion, laid the sheet on the film and set the stack's height. Then r²SCAN+rVV10 relaxed its atoms for up to about eight steps at Γ, and r²SCAN at one other k-point lined up the sheet and the film's middle by the potentials at their atoms. The insulator's edges are medians over 6 cells of the glass alone, which PET-MAD quenched and r²SCAN relaxed. They are from PBE0 with 1/ε∞ of exact exchange, in one snapshot of PET-MAD's zero-point and 300 K vibrations. The sheet is cut from the 2H crystal, as r²SCAN+rVV10 relaxes that. Its edges are the free sheet's in HSE06, each moved as spin–orbit coupling moves r²SCAN's. The code is our DFT code, but for the crystal, the spin–orbit shifts and the glass's ε∞, which are VASP's.", "check_against_measurements": {"summary": "This method failed its check, against 20 barriers for holes by photoemission on MoS₂ and WS₂ of one or more layers. A change of insulator was 1.31 eV off (root mean square), where 0.5 was allowed and predicting no change gives 1.28. The values were 1.0 eV off, and the worst, one each of TiO₂ and ZnO, 2.5 eV. Three changes of channel on silica were 0.95 eV off, against 0.57. Six conduction edges by internal photoemission were from 0.4 eV too low to 1.4 eV too high. These figures are from before hydrogen was tethered to the anions in the melt. The channel's gap, which the barrier for electrons subtracts, is unchecked, as are the density, the permittivity and the bonds.", "properties": {}}, "caveats": ["The barriers rest on the dipoles of the film's faces, which the potential and the assumed amount of hydrogen set, and the standard errors leave that out. The potential feels no long-range field, and nothing keeps a film unpolarised. So a stack's barriers are for the film's middle, between faces whose own can differ by 2 eV. An insulator that is grown on a sheet may meet it quite differently, and its screening of the sheet's gap isn't included.", "A stack has a gap if r²SCAN gives it over 0.3 eV at its one k-point. The others are averaged in, and the mean is unsound if they are the majority.", "By our own rule, a cell is partly crystallised if its cations' strongest Bragg peak is over half a perfect crystal's. Glassy ones have 0.15 to 0.4 of it, and some lie between.", "The hybrid's gaps of these glasses can miss those of real films by about 2 eV either way. Silica's is 9.9 eV against a measured 8.9 (Afanas'ev and Stesmans, 2000).", "The quick quench leaves defects in some films, such as molecules of water, or silicon with under four anions."], "this_stack": {"electron_barrier_ev": 2.138, "hole_barrier_ev": 2.963, "r2scan_gap_at_one_k_point_ev": 1.993}, "mean_of_all_stacks": {"electron_barrier_ev": 1.999, "hole_barrier_ev": 3.102, "percent_with_a_gap": 100.0}, "partly_crystallised": false, "strongest_bragg_peak_of_the_cations": 0.274, "closest_pair_across_without_hydrogen": {"atoms": "Se–O", "angstrom": 3.13}, "hydrogens_on_no_anion": 0, "oxygens_with_two_or_more_hydrogens": 1, "silicons_with_under_four_anions": 0, "quench_ps": 14.4, "structure_from_learned_potential": {"lattice_angstrom": [[11.46, 0.0, 0.0], [-5.73, 9.924, 0.0], [0.0, 0.0, 23.191]], "sites_fractional": [["Mo", 0.153, 0.6615, 0.0681], ["Se", 0.8203, 0.3285, 0.9966], ["Se", 0.8191, 0.3277, 0.139], ["Mo", 0.3193, 0.9943, 0.0684], ["Se", 0.9867, 0.6613, 0.9965], ["Se", 0.9862, 0.6615, 0.1394], ["Mo", 0.1524, 0.1603, 0.0685], ["Se", 0.8201, 0.828, 0.996], ["Se", 0.8173, 0.8255, 0.1377], ["Mo", 0.3193, 0.4941, 0.0678], ["Se", 0.9868, 0.1613, 0.9968], ["Se", 0.9856, 0.1605, 0.1399], ["Mo", 0.4835, 0.8252, 0.0678], ["Se", 0.1523, 0.4942, 0.9968], ["Se", 0.1532, 0.4948, 0.1395], ["Mo", 0.4858, 0.3278, 0.0682], ["Se", 0.1537, 0.9949, 0.9967], ["Se", 0.1523, 0.9938, 0.1398], ["Mo", 0.6516, 0.6602, 0.0668], ["Se", 0.3188, 0.3267, 0.9968], ["Se", 0.3194, 0.3281, 0.1394], ["Mo", 0.8207, 0.9942, 0.068], ["Se", 0.4849, 0.6602, 0.9955], ["Se", 0.4856, 0.6601, 0.1388], ["Mo", 0.6522, 0.163, 0.0681], ["Se", 0.3188, 0.8281, 0.9964], ["Se", 0.3193, 0.8273, 0.1397], ["Mo", 0.82, 0.4951, 0.0682], ["Se", 0.4854, 0.1614, 0.9968], ["Se", 0.4859, 0.1615, 0.1398], ["Mo", 0.9866, 0.828, 0.0678], ["Se", 0.6529, 0.4934, 0.9966], ["Se", 0.6528, 0.4953, 0.1393], ["Mo", 0.9865, 0.3275, 0.0683], ["Se", 0.6524, 0.9957, 0.9988], ["Se", 0.6511, 0.9935, 0.1377], ["Hf", 0.4557, 0.2483, 0.5829], ["O", 0.2517, 0.1669, 0.4549], ["O", 0.8886, 0.8918, 0.2665], ["O", 0.9858, 0.3347, 0.3252], ["O", 0.7417, 0.4955, 0.484], ["O", 0.3792, 0.6603, 0.4004], ["O", 0.8251, 0.7184, 0.6662], ["Hf", 0.0561, 0.0775, 0.466], ["Hf", 0.7505, 0.058, 0.6443], ["O", 0.5932, 0.2409, 0.5336], ["Hf", 0.9553, 0.2814, 0.4267], ["Hf", 0.1592, 0.7735, 0.7799], ["Hf", 0.4486, 0.0445, 0.3496], ["O", 0.4616, 0.1173, 0.7605], ["O", 0.8226, 0.435, 0.372], ["O", 0.0325, 0.1032, 0.7297], ["O", 0.8874, 0.9801, 0.8092], ["O", 0.5269, 0.6399, 0.4841], ["O", 0.5051, 0.312, 0.418], ["Hf", 0.9993, 0.7048, 0.6458], ["Si", 0.6569, 0.028, 0.4159], ["O", 0.8094, 0.9335, 0.6733], ["O", 0.0145, 0.6985, 0.4089], ["O", 0.026, 0.1682, 0.4024], ["Si", 0.6035, 0.9776, 0.8266], ["O", 0.4149, 0.2115, 0.8492], ["O", 0.2496, 0.6606, 0.7623], ["O", 0.6592, 0.502, 0.8492], ["Si", 0.4082, 0.0734, 0.8296], ["O", 0.585, 0.9615, 0.3515], ["O", 0.9935, 0.9318, 0.4075], ["O", 0.0965, 0.6399, 0.5015], ["Hf", 0.7831, 0.3634, 0.5594], ["O", 0.4044, 0.508, 0.8356], ["O", 0.054, 0.8222, 0.7251], ["O", 0.3127, 0.3399, 0.7552], ["O", 0.2571, 0.4779, 0.3197], ["O", 0.5197, 0.5918, 0.334], ["Si", 0.3647, 0.0546, 0.7], ["Si", 0.1198, 0.4738, 0.3389], ["O", 0.2283, 0.4898, 0.5648], ["O", 0.0802, 0.3409, 0.8123], ["O", 0.9797, 0.3794, 0.5884], ["Hf", 0.9187, 0.5992, 0.3181], ["O", 0.8658, 0.4581, 0.2592], ["O", 0.6884, 0.9152, 0.5741], ["Si", 0.0963, 0.342, 0.5648], ["Hf", 0.2419, 0.6708, 0.5739], ["Hf", 0.9369, 0.1703, 0.7798], ["O", 0.4881, 0.1553, 0.6571], ["O", 0.2486, 0.0909, 0.6952], ["O", 0.7892, 0.0743, 0.4628], ["O", 0.2703, 0.0841, 0.5706], ["Hf", 0.8132, 0.5549, 0.7797], ["O", 0.8635, 0.2118, 0.7064], ["O", 0.0526, 0.2675, 0.5025], ["O", 0.7608, 0.3088, 0.6489], ["Si", 0.5996, 0.9695, 0.2786], ["O", 0.5987, 0.2288, 0.3325], ["O", 0.3462, 0.4133, 0.4122], ["O", 0.6118, 0.6601, 0.6009], ["O", 0.0174, 0.8934, 0.6105], ["O", 0.7999, 0.7234, 0.7818], ["O", 0.5962, 0.467, 0.7358], ["O", 0.1187, 0.6103, 0.6478], ["O", 0.401, 0.7672, 0.6216], ["O", 0.1217, 0.6139, 0.3306], ["O", 0.5774, 0.8841, 0.4525], ["Hf", 0.6752, 0.3076, 0.4262], ["O", 0.2828, 0.0734, 0.3359], ["O", 0.9022, 0.5784, 0.5769], ["O", 0.0997, 0.234, 0.6093], ["O", 0.0454, 0.8041, 0.2975], ["O", 0.5556, 0.0921, 0.4303], ["O", 0.7739, 0.184, 0.3837], ["O", 0.6174, 0.4411, 0.5996], ["O", 0.7263, 0.3497, 0.7789], ["O", 0.3799, 0.35, 0.6399], ["Si", 0.1473, 0.9331, 0.5669], ["O", 0.8043, 0.7293, 0.5232], ["O", 0.2827, 0.8729, 0.3929], ["Hf", 0.8072, 0.8262, 0.5967], ["Hf", 0.9079, 0.8747, 0.7327], ["Si", 0.382, 0.3144, 0.4491], ["O", 0.9937, 0.6414, 0.8183], ["Hf", 0.1192, 0.8931, 0.3689], ["Hf", 0.6643, 0.2088, 0.7228], ["Si", 0.7886, 0.0367, 0.5294], ["O", 0.5896, 0.0008, 0.6873], ["O", 0.4312, 0.6068, 0.7099], ["Hf", 0.1959, 0.234, 0.6813], ["Hf", 0.4236, 0.7879, 0.7057], ["O", 0.2624, 0.9381, 0.8277], ["Si", 0.3807, 0.5317, 0.3661], ["O", 0.4587, 0.9722, 0.2717], ["O", 0.7516, 0.8698, 0.3763], ["O", 0.0802, 0.8891, 0.5033], ["O", 0.6149, 0.8441, 0.2584], ["O", 0.5147, 0.8588, 0.7832], ["Hf", 0.6911, 0.7528, 0.31], ["Hf", 0.2496, 0.4796, 0.7705], ["O", 0.7269, 0.1138, 0.2599], ["Hf", 0.7891, 0.2868, 0.3029], ["Hf", 0.9788, 0.4207, 0.6722], ["Hf", 0.6156, 0.555, 0.528], ["Hf", 0.936, 0.6698, 0.4929], ["O", 0.7762, 0.6417, 0.3082], ["Hf", 0.1932, 0.6797, 0.4255], ["O", 0.3135, 0.8942, 0.7089], ["O", 0.9136, 0.0063, 0.5354], ["Hf", 0.5333, 0.5247, 0.6661], ["O", 0.9138, 0.5449, 0.7067], ["O", 0.1164, 0.4728, 0.4119], ["O", 0.3418, 0.7305, 0.4936], ["O", 0.4344, 0.3686, 0.5153], ["O", 0.5157, 0.0376, 0.8588], ["Hf", 0.4771, 0.3841, 0.8054], ["Si", 0.4689, 0.7312, 0.461], ["O", 0.6641, 0.913, 0.8728], ["O", 0.784, 0.1549, 0.567], ["O", 0.8402, 0.3363, 0.4805], ["O", 0.1794, 0.8189, 0.5919], ["O", 0.728, 0.1082, 0.7943], ["O", 0.1336, 0.3903, 0.7012], ["H", 0.9591, 0.8644, 0.272], ["H", 0.8447, 0.9, 0.3888], ["H", 0.9211, 0.973, 0.2443], ["H", 0.2921, 0.1615, 0.3351], ["H", 0.679, 0.587, 0.866], ["H", 0.8155, 0.9289, 0.8367], ["H", 0.6707, 0.939, 0.913], ["H", 0.4539, 0.5857, 0.86]]}, "structure_after_r2scan": {"lattice_angstrom": [[11.46, 0.0, 0.0], [-5.73, 9.924, 0.0], [0.0, 0.0, 23.191]], "sites_fractional": [["Mo", 0.094, 0.634, 0.071], ["Se", 0.7614, 0.301, 0.999], ["Se", 0.76, 0.3006, 0.1425], ["Mo", 0.2617, 0.967, 0.0709], ["Se", 0.928, 0.6339, 0.9989], ["Se", 0.9278, 0.635, 0.1427], ["Mo", 0.0948, 0.134, 0.0705], ["Se", 0.7611, 0.8001, 0.9989], ["Se", 0.7603, 0.7987, 0.142], ["Mo", 0.2609, 0.4668, 0.0706], ["Se", 0.9276, 0.1339, 0.9992], ["Se", 0.9284, 0.1333, 0.1427], ["Mo", 0.4257, 0.7986, 0.071], ["Se", 0.0935, 0.4667, 0.9994], ["Se", 0.0945, 0.4671, 0.1428], ["Mo", 0.4271, 0.3, 0.0706], ["Se", 0.0952, 0.9672, 0.999], ["Se", 0.0947, 0.9671, 0.1423], ["Mo", 0.5936, 0.6336, 0.0705], ["Se", 0.261, 0.3005, 0.9987], ["Se", 0.261, 0.3004, 0.1424], ["Mo", 0.7616, 0.9668, 0.0711], ["Se", 0.427, 0.6335, 0.9987], ["Se", 0.427, 0.6329, 0.1428], ["Mo", 0.5939, 0.1355, 0.0709], ["Se", 0.2604, 0.7999, 0.9991], ["Se", 0.2606, 0.8001, 0.1432], ["Mo", 0.7618, 0.4678, 0.0709], ["Se", 0.4272, 0.1337, 0.9989], ["Se", 0.4274, 0.1343, 0.143], ["Mo", 0.9278, 0.8003, 0.0705], ["Se", 0.5944, 0.4671, 0.9992], ["Se", 0.5941, 0.4671, 0.1424], ["Mo", 0.9271, 0.3, 0.0712], ["Se", 0.593, 0.9675, 0.0012], ["Se", 0.5935, 0.9672, 0.1415], ["Hf", 0.471, 0.2577, 0.5831], ["O", 0.2652, 0.173, 0.4549], ["O", 0.8952, 0.9008, 0.2658], ["O", 0.9997, 0.341, 0.3273], ["O", 0.7551, 0.5061, 0.479], ["O", 0.4033, 0.6697, 0.3962], ["O", 0.8351, 0.7233, 0.6638], ["Hf", 0.0694, 0.0839, 0.4647], ["Hf", 0.771, 0.072, 0.6432], ["O", 0.6088, 0.2494, 0.5347], ["Hf", 0.9725, 0.2913, 0.4256], ["Hf", 0.1787, 0.7859, 0.7775], ["Hf", 0.4638, 0.0526, 0.3484], ["O", 0.4809, 0.1269, 0.76], ["O", 0.8358, 0.4471, 0.3675], ["O", 0.0516, 0.1146, 0.7305], ["O", 0.8972, 0.9831, 0.8066], ["O", 0.5468, 0.6493, 0.4816], ["O", 0.5177, 0.3169, 0.4161], ["Hf", 0.0114, 0.7093, 0.6431], ["Si", 0.6699, 0.0401, 0.4165], ["O", 0.8303, 0.9468, 0.6708], ["O", 0.0304, 0.7057, 0.407], ["O", 0.04, 0.1756, 0.4013], ["Si", 0.6192, 0.9909, 0.8281], ["O", 0.4296, 0.2238, 0.8474], ["O", 0.2672, 0.6705, 0.7595], ["O", 0.6779, 0.5073, 0.8491], ["Si", 0.4244, 0.0858, 0.8289], ["O", 0.6076, 0.9709, 0.3526], ["O", 0.0068, 0.9384, 0.4063], ["O", 0.1145, 0.6518, 0.5002], ["Hf", 0.7991, 0.3672, 0.559], ["O", 0.4206, 0.5226, 0.836], ["O", 0.0703, 0.8301, 0.7225], ["O", 0.3302, 0.3532, 0.7553], ["O", 0.2702, 0.4808, 0.319], ["O", 0.5294, 0.5772, 0.3294], ["Si", 0.3832, 0.0649, 0.6996], ["Si", 0.1353, 0.481, 0.338], ["O", 0.2439, 0.4985, 0.5638], ["O", 0.0959, 0.3516, 0.8107], ["O", 0.9954, 0.3813, 0.5896], ["Hf", 0.9356, 0.6055, 0.3119], ["O", 0.8922, 0.4604, 0.256], ["O", 0.7032, 0.9249, 0.5733], ["Si", 0.1141, 0.3494, 0.5644], ["Hf", 0.2591, 0.6805, 0.5723], ["Hf", 0.9526, 0.1774, 0.7805], ["O", 0.506, 0.1645, 0.6565], ["O", 0.2676, 0.1024, 0.6962], ["O", 0.8052, 0.0826, 0.4606], ["O", 0.2851, 0.0924, 0.5715], ["Hf", 0.8334, 0.5654, 0.7802], ["O", 0.8839, 0.2196, 0.7067], ["O", 0.0673, 0.2753, 0.5022], ["O", 0.7789, 0.3132, 0.6488], ["Si", 0.6149, 0.9708, 0.2797], ["O", 0.614, 0.2358, 0.3295], ["O", 0.3592, 0.4202, 0.4131], ["O", 0.6256, 0.6687, 0.5984], ["O", 0.0305, 0.8994, 0.6095], ["O", 0.8171, 0.7312, 0.7781], ["O", 0.6137, 0.4724, 0.7373], ["O", 0.1312, 0.6159, 0.6447], ["O", 0.4148, 0.7757, 0.6217], ["O", 0.1384, 0.6213, 0.3287], ["O", 0.5924, 0.8954, 0.4535], ["Hf", 0.6931, 0.3221, 0.4234], ["O", 0.2984, 0.0802, 0.3348], ["O", 0.9162, 0.5814, 0.5745], ["O", 0.1215, 0.2426, 0.6085], ["O", 0.0585, 0.8133, 0.2972], ["O", 0.569, 0.1031, 0.4296], ["O", 0.7878, 0.1983, 0.3842], ["O", 0.6358, 0.4514, 0.5986], ["O", 0.7545, 0.3609, 0.7774], ["O", 0.4019, 0.3623, 0.6412], ["Si", 0.1621, 0.9409, 0.5664], ["O", 0.8221, 0.7359, 0.5231], ["O", 0.299, 0.8804, 0.3917], ["Hf", 0.8203, 0.8342, 0.5947], ["Hf", 0.9257, 0.8845, 0.7303], ["Si", 0.3961, 0.3202, 0.4482], ["O", 0.0151, 0.6538, 0.817], ["Hf", 0.1339, 0.9, 0.3682], ["Hf", 0.6822, 0.2173, 0.7235], ["Si", 0.8015, 0.044, 0.5277], ["O", 0.6098, 0.0074, 0.6866], ["O", 0.4586, 0.6218, 0.7092], ["Hf", 0.2164, 0.2465, 0.6818], ["Hf", 0.445, 0.7985, 0.7055], ["O", 0.279, 0.9502, 0.8256], ["Si", 0.3959, 0.534, 0.3642], ["O", 0.4743, 0.9741, 0.2732], ["O", 0.7511, 0.8233, 0.3795], ["O", 0.0957, 0.8971, 0.5026], ["O", 0.6228, 0.8409, 0.2609], ["O", 0.5288, 0.8703, 0.7853], ["Hf", 0.6987, 0.7392, 0.3051], ["Hf", 0.2656, 0.4899, 0.7706], ["O", 0.7439, 0.1141, 0.2608], ["Hf", 0.8036, 0.291, 0.3009], ["Hf", 0.9967, 0.4293, 0.6723], ["Hf", 0.6322, 0.5634, 0.526], ["Hf", 0.9514, 0.6764, 0.4903], ["O", 0.7894, 0.6369, 0.2913], ["Hf", 0.2102, 0.6884, 0.4239], ["O", 0.3322, 0.9048, 0.7078], ["O", 0.9266, 0.0137, 0.5339], ["Hf", 0.5604, 0.5377, 0.6656], ["O", 0.93, 0.5547, 0.7054], ["O", 0.1347, 0.4827, 0.4112], ["O", 0.3574, 0.7321, 0.4908], ["O", 0.4504, 0.375, 0.5145], ["O", 0.5327, 0.0533, 0.8593], ["Hf", 0.4939, 0.3991, 0.8063], ["Si", 0.4875, 0.7391, 0.4579], ["O", 0.6852, 0.9362, 0.876], ["O", 0.7961, 0.163, 0.5642], ["O", 0.8579, 0.35, 0.4791], ["O", 0.1938, 0.8263, 0.5912], ["O", 0.7434, 0.118, 0.7937], ["O", 0.155, 0.4034, 0.6995], ["H", 0.9696, 0.88, 0.2712], ["H", 0.846, 0.87, 0.3917], ["H", 0.9285, 0.9967, 0.2646], ["H", 0.3056, 0.1643, 0.3234], ["H", 0.6986, 0.5621, 0.8831], ["H", 0.8271, 0.9316, 0.8347], ["H", 0.6762, 0.9547, 0.9161], ["H", 0.4715, 0.6031, 0.8588]]}, "definitions": "The barrier for holes is the channel's valence edge less the insulator's, and that for electrons is the insulator's conduction edge less the channel's. By our own rule, the glass's valence edge passes over one filled level for every 20 anions, which in oxides usually puts it 0.2 to 0.7 eV under the highest, and with nitrogen can put it further. Its conduction edge passes over up to as many empty levels that are spread over fewer than ten atoms.", "run_times": ["r²SCAN and HSE06 on the channel in our DFT code, 2 runs (3 to 12 atoms): 10 to 58 s each on 16 vCPUs (AMD EPYC).", "melt, quench and vibrations of the glass with PET-MAD, 6 runs (102 atoms): 1,969 to 2,621 s each on 4 vCPUs (AMD EPYC).", "r²SCAN relaxation of the glass in our DFT code, 6 runs (102 atoms): 174 to 953 s each on 16 vCPUs (AMD EPYC, Intel Xeon).", "levels of the glass in our DFT code, once with HSE06 and twice with dielectric-dependent PBE0, 6 runs (102 atoms): 341 to 704 s each on 16 vCPUs (AMD EPYC, Intel Xeon).", "melt and quench of the film with PET-MAD, 16 runs (132 atoms): 1,466 to 2,608 s each on 4 vCPUs (AMD EPYC).", "relaxation of the sheet on the film with PET-MAD and D3, 16 runs (168 atoms): 446 to 769 s each on 4 vCPUs (AMD EPYC).", "r²SCAN+rVV10 relaxation of the stack in our DFT code, 16 runs (168 atoms): 84 to 420 s each on 16 vCPUs (AMD EPYC, Intel Xeon)."]}